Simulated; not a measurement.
{"material": "amorphous Si₆₁Y₃₉ oxynitride with 31% N", "nominal_atomic_percent": {"N": 18.9, "O": 42.08, "Si": 23.8, "Y": 15.22}, "how_its_cells_were_made": "The learned potential PET-MAD-S 1.6 cooled 6 melts of about 100 atoms (starting temperature 3800 to 4300 K) at 83 to 94 K/ps, with its pressure corrected to DFT's, to 45% of their starting temperature, and then to 300 K in a few ps. VASP, in r²SCAN+rVV10 without spin, then relaxed each glass's atoms and volume at 0 K. Springs kept the hot anions from pairing. So fast a quench leaves more disorder than a real glass has, and the composition may really crystallise or unmix.", "cell": "Number 1 of 6. One cell's values scatter about the glass's.", "atoms_in_the_cell": {"N": 19, "O": 42, "Si": 24, "Y": 15}, "structure": {"method": "A learned potential's quench, last relaxed in r²SCAN+rVV10 by our DFT code.", "cubic_cell_side_angstrom": 10.92, "positions_angstrom": {"N": [[6.48, 6.38, 8.63], [7.69, 8.69, 5.61], [5.88, 10.52, 1.11], [7.92, 2.87, 7.77], [10.27, 9.36, 6.33], [8.1, 0.01, 7.37], [1.22, 8.99, 0.4], [2.55, 10.42, 2.3], [10.51, 1.35, 6.85], [6.03, 2.59, 1.91], [4.38, 4.4, 8.6], [8.13, 3.98, 10.43], [5.44, 8.87, 7.31], [4.62, 8.17, 1.37], [7.84, 0.64, 2.04], [8.42, 9.2, 0.66], [5.29, 5.83, 2.68], [10.22, 7.27, 10.66], [6.82, 1.46, 10.21]], "O": [[5.65, 10.63, 5.08], [3.65, 9.91, 10.57], [1.97, 0.75, 10.74], [1.88, 2.54, 8.46], [3.06, 9.29, 4.5], [1.7, 2.32, 2.84], [8.01, 4.7, 3.45], [9.29, 1.52, 9.3], [9.96, 10.76, 3.36], [0.93, 4.19, 1.05], [10.32, 9.9, 9.5], [8.09, 8.48, 8.27], [10.65, 4.07, 3.21], [4.09, 1.35, 3.79], [9.6, 7.34, 2.36], [3.41, 3.4, 0.42], [10.0, 6.72, 5.23], [1.17, 8.12, 8.76], [9.74, 4.11, 5.55], [1.16, 10.88, 4.86], [7.71, 5.66, 6.1], [8.83, 2.25, 3.88], [0.82, 8.55, 3.52], [7.15, 8.96, 3.07], [3.73, 6.78, 8.95], [1.59, 10.59, 7.41], [1.94, 5.33, 7.23], [5.54, 2.53, 5.84], [5.15, 8.11, 4.82], [5.28, 5.35, 5.22], [3.48, 4.01, 3.63], [2.86, 5.97, 1.26], [5.98, 8.85, 9.84], [10.02, 5.73, 7.61], [1.95, 5.12, 9.85], [4.06, 0.46, 8.21], [10.3, 1.98, 1.7], [5.17, 5.74, 0.06], [2.81, 7.87, 6.53], [7.81, 6.51, 0.6], [3.13, 6.55, 4.24], [2.43, 2.46, 5.42]], "Si": [[8.62, 9.42, 6.86], [6.44, 8.07, 8.4], [9.3, 5.61, 6.16], [6.1, 9.21, 5.81], [4.49, 6.53, 1.36], [3.53, 7.85, 5.12], [8.89, 1.48, 7.49], [2.89, 5.33, 8.53], [2.25, 10.28, 0.65], [5.07, 9.28, 0.21], [8.95, 7.63, 0.87], [1.71, 9.9, 3.66], [2.95, 2.5, 3.85], [0.36, 10.77, 6.32], [0.48, 3.09, 2.15], [7.43, 9.89, 1.78], [6.56, 1.32, 0.96], [5.07, 5.82, 9.34], [7.92, 2.62, 9.52], [4.29, 5.35, 3.95], [9.32, 1.11, 2.7], [9.26, 3.84, 3.99], [2.39, 4.58, 0.4], [0.22, 8.57, 10.02]], "Y": [[3.71, 2.08, 9.65], [6.18, 4.23, 6.98], [8.12, 10.42, 9.69], [0.95, 3.32, 6.73], [0.66, 7.34, 6.85], [9.52, 8.78, 4.07], [0.53, 0.89, 9.12], [6.37, 1.88, 3.94], [0.84, 7.25, 1.7], [4.06, 1.03, 6.19], [6.91, 4.55, 1.31], [4.67, 9.9, 3.06], [6.93, 6.65, 4.25], [3.29, 9.26, 8.33], [8.68, 5.85, 9.5]]}}, "density": {"method": "The volume that VASP's r²SCAN+rVV10 gave after the learned potential's quench.", "known_error": "It was 4% from the measured density (root mean square) in 45 oxide glasses and dense films.", "g_per_cm3": 3.76}, "thermal_conductivity": {"method": "Calculated by the harmonic theory of Allen and Feldman, in r²SCAN+rVV10 without spin, by our plane-wave PAW DFT code. That relaxed the cell's atoms again at its volume, to 0.003 eV/Å, and found its force constants by perturbation theory, at 500 eV and Γ. They were interpolated to 4×4×4 wavevectors, with the long-ranged forces of the Born charges. A mode's diffusivity sums its couplings to the others by the heat flux, and we gave that sum's delta function a Gaussian's standard deviation of 1.4 meV, which is four spacings of the lower half of the modes. The modes have Bose–Einstein statistics, and the structure is frozen at every temperature. Anharmonicity, the long free paths of sound waves, any electrons' heat and a film's interfaces are left out.", "known_error": "It usually reads low, and it failed its check on films. For about 55 bulk oxide glasses at room temperature, it gave a median 0.8 of the measured value, and 0.65 to 1.1 for eight in ten. About a quarter of those were measured as diffusivities, which we multiplied by our own heat capacities. For 19 oxide and nitride films the median was 0.8 too, but that range was 0.5 to 1.6, and it predicted the changes between one laboratory's films no better than assuming none. In–Zn and In–Ga–Zn oxides read 0.45 to 0.75, and no oxide of Hf or Zr could be checked. Other temperatures are nearly unchecked, and the cold values can be much lower still, as Si₃N₄'s was at 100 K.", "at_300_k_w_per_m_k": 0.755, "along_x_y_and_z_at_300_k_w_per_m_k": [0.785, 0.721, 0.759], "by_temperature_w_per_m_k": {"100 K": 0.373, "150 K": 0.519, "200 K": 0.623, "250 K": 0.699, "300 K": 0.755, "400 K": 0.831, "500 K": 0.877, "600 K": 0.906}}, "dielectric_response": {"method": "Perturbation theory in r²SCAN+rVV10 by our DFT code, on a shifted 2×2×2 mesh, with the ions' part from the harmonic modes at Γ. One soft mode can dominate that part in a cell.", "known_error": "These weren't themselves checked against measurements. In 356 oxide cells both constants were a median 2% above those of a method in VASP, whose static constant erred by about 25% against measured oxides. That one was 1.6 to 1.8 times too high for five of nine films with much La or Zr, and only 0.4 to 0.6 of the four highest measured constants, those of Nb₂O₅, SrTa₂O₆, LaLuO₃ and a bismuth borate.", "electronic_dielectric_constant": 3.47, "static_dielectric_constant": 10.3, "mean_born_charges_e": {"N": -2.39, "O": -2.04, "Si": 3.17, "Y": 3.67}}, "run_times": ["r²SCAN+rVV10 relaxation, perturbation theory with a field and Allen–Feldman sums in our DFT code (100 atoms): 405 s on 16 vCPUs (AMD EPYC)."]}